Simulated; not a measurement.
{"formula": "NiCu3Zn2", "space_group": "C2/m", "property": "orbital make-up of the electronic states", "method": {"name": "r²SCAN, with Löwdin's projections of the states", "program": "our DFT code", "known_error": "In our tests on 61 crystals, our DFT code and VASP agreed within 0.05 eV on a centre and 1 point on a share nine times in ten, but another choice of orbitals often changes a share by 10 to 60% of itself, and typically moves a centre by 0.1 eV, or by 0.3 for an early metal's d and 0.7 for a metal's p."}, "notes": ["Our DFT code projects the states on free atoms' orbitals, made orthogonal by Löwdin's method, and our own script averages over energy, so counts and shares are approximate.", "A shell's centre is the mean energy of the middle 80% of its filled states, over all its element's atoms, and its marks are the means around their 10% and 90% points. Its count includes its share of the bonds, so a formally empty shell has one too.", "In our tests against measurement (in arXiv:1505.05245 and arXiv:2007.11150), r²SCAN put the d states of Zn and Cd 1.6 to 3.2 eV too high.", "Energies are from the Fermi level, and states are counted down to −12 eV, or −17 for Zn 3d. A shell may have gaps between its marks, so its centre is a mean and needn't be a level. Weight in a distant band can pull a mark far out, and the centre too.", "Densities of states are of both spins, and are converged to about 5%, except beside narrow peaks and in dips. Those at the Fermi level are averaged over about 0.1 eV, so beside a steep edge they take in its tail."], "caution": "Some of these results are doubtful; see the notes after them.", "values": {"filled_shells": {"Ni 3d": {"electrons_per_atom": 9.1, "centre_eV": -1.71, "lower_mark_eV": -3.4, "upper_mark_eV": -0.9}, "Cu 3d": {"electrons_per_atom": 9.8, "centre_eV": -3.19, "lower_mark_eV": -4.6, "upper_mark_eV": -1.9}, "Zn 3d": {"electrons_per_atom": 10.0, "centre_eV": -7.76, "lower_mark_eV": -8.3, "upper_mark_eV": -7.1}}, "states_at_the_fermi_level_per_eV_per_atom": 0.28, "mean_states_per_eV_per_atom_in_ranges_from_the_fermi_level": {"−1.5 to 0 eV": 0.76, "−0.3 to 0 eV": 0.27, "0 to 0.3 eV": 0.33, "0 to 1.5 eV": 0.29}, "shares_at_the_fermi_level_percent": {"Ni 3d": 29, "Cu 3d": 13, "Zn 3d": 1, "the rest": 57}, "states_at_the_fermi_level_per_eV_per_atom_of_its_element": {"Ni 3d": 0.48, "Cu 3d": 0.074, "Zn 3d": 0.007}}, "structure": {"cell": {"a": 10.871, "b": 3.607, "c": 8.104, "beta": 116.58}, "sites": [["Ni", "4i", 0.1265, 0, 0.1233], ["Cu", "4i", 0.0439, 0, 0.376], ["Cu", "4i", 0.29, 0, 0.6225], ["Cu", "4i", 0.3752, 0, 0.3802], ["Zn", "4i", 0.2087, 0, 0.8678], ["Zn", "4i", 0.4658, 0, 0.1293]], "relaxed_in": "r²SCAN", "starting_structure": "a calculated one from the Alexandria database"}, "ground_state": {"method": "r²SCAN", "program": "our DFT code", "energy_above_hull_meV_per_atom": 39, "magnetic_order": "none"}, "notes_on_the_results": {"notes": ["Within 1.5 eV of the Fermi level the density of states, per eV and atom and averaged over about 0.1 eV, is highest (1.66) at −1.20 eV. Within 1.5 eV of the Fermi level it is lowest (0.23) at the upper end of that range.", "The rest of the states lies in shells that aren't named, such as most elements' outer s, or in no orbital, as between the atoms. At the Fermi level it is so large that the named shells are a poor description. Most metals' empty p shells aren't projected on, so their neighbours' counts and shares take in part of that weight."]}, "run_times": {"this_property": ["Our DFT code, r²SCAN single point with density of states (12 atoms, 11×11×11 k-mesh, 20×20×20 k-mesh for the density of states): 4.2 min on 16 vCPUs (Intel Xeon)."]}}